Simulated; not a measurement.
{"formula": "TiAl", "space_group": "P4/mmm", "property": "dilute substitutional solute", "of": {"solute": "Ag"}, "method": {"name": "r²SCAN supercell, relaxed in a fixed cell and corrected for its strain", "program": "dft", "known_error": "In pure non-magnetic metals, plain r²SCAN missed 22 measured heats of solution by 0.13 eV on average and up to 0.5, 32 changes of volume by 0.6 Å³ and up to 3.8, with transition metals' the worst, and 18 bindings with a vacancy by 0.07 eV and up to 0.2, and all three heats at saturation were 0.3 to 0.7 eV too high; no compound was checked; no magnet was checked in this functional."}, "notes": ["Those differ slightly, which adds to the error of any difference between the runs, and can by itself fail a check.", "One atom of Ag took the place of one of Al or Ti in an antiferromagnetic supercell of 48 atoms that repeats every 9.4 Å, and the atoms were relaxed in the fixed cell. Each of two unlike sites was calculated.", "No site between the atoms was calculated. Each relaxation kept its starting symmetry, so a lower form with less would have been missed. Zero-point motion and the entropy of vibrations are left out."], "caution": "The crystal's structure or ground state is in some doubt; see the notes after the results.", "structure": {"cell": {"a": 2.81, "c": 4.075}, "sites": [["Ti", "1a", 0, 0, 0], ["Al", "1d", 0.5, 0.5, 0.5]], "relaxed_in": "r²SCAN", "starting_structure": "a calculated one from the Materials Project"}, "values": {"replaces": "Al", "heat_of_solution_from_its_element_eV": 0.15, "chemical_potential_of_the_replaced_atom_for_that_heat_from_its_element_eV": -0.74, "heat_of_solution_at_saturation_eV": 0.15, "change_of_volume_Å3_per_solute_atom": 3.4}, "ground_state": {"method": "r²SCAN", "program": "dft", "energy_above_hull_meV_per_atom": 0, "magnetic_order": "antiferromagnetic", "kind_of_order_is_decided_in_this_method": false}, "notes_on_the_results": {"notes": ["Its heat of solution on Al is 0.15 eV, counted from fcc Ag (space group Fm-3m). That is for the growth of the host that favours the solute most, with a chemical potential, counted from the element at 0 K, of −0.74 eV for Al, in equilibrium with solid Ti₃Al from the Materials Project. It would be 0.69 eV on Ti, in the growth that favours each. So those differences aren't site preferences. In a growth in which the host is poorest in Al, the Ag prefers the site of Al to that of Ti by 0.77 eV. In a growth in which the host is poorest in Ti, the Ag prefers the site of Al to that of Ti by 0.32 eV. None of the compounds of Ag that were calculated would form first in that growth, so the heat at saturation is the same. The higher that is, the less dissolves.", "Relaxing moves the nearest atoms: 4 Al by 0.03 Å inwards on average; 8 Ti by 0.05 Å outwards on average. By the cell's stress and the host's bulk modulus, each atom of Ag would swell the crystal by 3.4 Å³, or 21% of a mean atom's volume. The Ag has next to no moment.", "The remaining notes are on the crystal's structure and ground state.", "The magnetic order is undecided, since the lowest states are too close to rank with confidence. Only some starts reach its moments, and DFT often gives such a metal moments that the real one lacks, so this one's may not be real."]}, "run_times": {"this_property": ["Choice of a supercell: 3 s on 16 vCPUs (AMD EPYC).", "r²SCAN single point, 9 runs (spin-polarised): from 29 s (4 atoms, 2,520 k-points) to 10 min (48 atoms, 210 k-points) on 16 vCPUs (AMD EPYC), summing to 26 min.", "r²SCAN relaxation in a fixed cell, 4 runs (48 atoms, 3×3×3 k-mesh, spin-polarised): from 69 s (4 steps) to 2.1 min (2 steps) on 16 vCPUs (AMD EPYC), summing to 6.6 min.", "r²SCAN relaxation in a fixed cell, with its SCF unconverged (48 atoms, 3×3×3 k-mesh, spin-polarised, 3 steps): 49 min on 16 vCPUs (AMD EPYC).", "r²SCAN relaxation in a fixed cell (48 atoms, 3×3×3 k-mesh, spin-polarised, 4 steps): 26 min on 32 vCPUs (AMD EPYC).", "Together these used 36 vCPU-hours.", "Its runs, timed or not, include those on the perfect crystal, but not any shared ones behind its elements' energies and its competing phases."]}}